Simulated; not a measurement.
{"formula": "KSbO3", "space_group": "Fd-3m", "property": "lattice thermal conductivity", "of": {"temperature_K": 600}, "method": {"name": "the phonons' Boltzmann equation with three-phonon, four-phonon and isotope scattering, and wave-like tunnelling between branches, on forces from r²SCAN", "program": "The DFT code, phono3py 4.13 and FourPhonon 1.3, with our own scripts for the force constants", "known_error": "In our test of r²SCAN near 300 K on 7 crystals with such strongly damped phonons, it was typically a factor of 1.4 from the measured value, and mostly too low."}, "notes": ["The crystal is taken as perfectly ordered, and any mixing of its elements on one kind of site, as in a solid solution, would usually lower the conductivity, and greatly if their masses differ widely.", "The conductivity is a mean over directions, for the perfect lattice as it is at 0 K, whether or not that survives to this temperature.", "The force constants were fitted to the forces in 34 randomly displaced supercells, with Born charges found by perturbation theory with r²SCAN.", "The strongest bonds set the cubic forces' share, which says little of a loosely held atom.", "The carriers' medians are weighted by the heat that each mode carries, and that of the free path needn't be the product of the other two. These medians follow whichever modes still carry the heat, so more scattering can raise them.", "Branches are counted from the lowest at each wavevector.", "The phonons' mesh has 343 wavevectors, and a listed mode's share of the heat is that of all its equivalent wavevectors together. The modes nearest Γ also stand for the longer waves that the mesh misses, so their shares, and those of the lowest frequencies, depend on the mesh. The four-phonon rates are sampled at random, so the lifetime and share of a mode that is scattered mostly that way can be far off.", "Tunnelling between branches is in the conductivity, and is left out of the shares of the heat and of the medians.", "Wavevectors q are in the reciprocal axes of the conventional cell.", "The values leave out spin–orbit coupling.", "The remaining notes are on the crystal's structure and ground state.", "A real form can lie above another if it is made at high pressure or temperature. DFT can also misrank two forms, as r²SCAN puts rutile above anatase, and hcp Co above bcc.", "The gap in r²SCAN is typically 20 to 30% too narrow, by our tests."], "caution": "Some of these results are doubtful; see the notes after them.", "values": {"conductivity_W_per_m_K": 2.0, "isotopically_pure_conductivity_W_per_m_K": 2.0, "conductivity_in_100_nm_grains_W_per_m_K": 1.9, "frequency_below_which_heat_is_carried_in_100_nm_grains_cm-1": {"50%": 109, "90%": 565}, "percent_of_heat_by_the_lowest_three_branches_in_100_nm_grains": 8, "lattice_thermal_diffusivity_mm2_per_s": 0.74, "isochoric_heat_capacity_MJ_per_m3_K": 2.67, "heat_carriers": {"median_free_path_nm": 3.4, "median_speed_km_per_s": 2.7, "median_lifetime_ps": 1.3, "percent_of_heat_capacity_that_carries_half_the_heat": 2.7}, "frequency_below_which_heat_is_carried_cm-1": {"50%": 104, "90%": 559}, "percent_of_heat_by_frequency_cm-1": {"0 to 100": 47, "100 to 200": 27, "200 to 300": 9, "300 to 400": 5, "400 to 500": 3, "500 to 600": 4, "600 to 700": 6, "over 700": 1}, "percent_of_heat_by_branch": {"1": 2, "2": 2, "3": 3, "4": 9, "5": 20, "6": 18, "7 to 60": 45}, "modes_that_carry_the_most_heat": [{"branch": 6, "at": "q = (1/7, 1/7, 1/7)", "equivalent_wavevectors": 8, "frequency_cm-1": 62, "speed_km_per_s": 6.2, "lifetime_ps": 2.9, "percent_of_heat": 4.9}, {"branch": 5, "at": "q = (3/7, 3/7, 1/7)", "equivalent_wavevectors": 24, "frequency_cm-1": 83, "speed_km_per_s": 4.1, "lifetime_ps": 3.2, "percent_of_heat": 4.3}, {"branch": 5, "at": "q = (3/7, 1/7, 1/7)", "equivalent_wavevectors": 24, "frequency_cm-1": 65, "speed_km_per_s": 3.9, "lifetime_ps": 3.1, "percent_of_heat": 4.2}, {"branch": 6, "at": "q = (2/7, 0, 0)", "equivalent_wavevectors": 6, "frequency_cm-1": 65, "speed_km_per_s": 5.9, "lifetime_ps": 3.5, "percent_of_heat": 3.6}, {"branch": 5, "at": "q = (4/7, 2/7, 2/7)", "equivalent_wavevectors": 24, "frequency_cm-1": 84, "speed_km_per_s": 3.7, "lifetime_ps": 3.3, "percent_of_heat": 3.5}, {"branch": 6, "at": "q = (3/7, 1/7, 1/7)", "equivalent_wavevectors": 24, "frequency_cm-1": 103, "speed_km_per_s": 5.5, "lifetime_ps": 1.2, "percent_of_heat": 3.2}, {"branch": 4, "at": "q = (5/7, 3/7, 1/7)", "equivalent_wavevectors": 48, "frequency_cm-1": 91, "speed_km_per_s": 2.4, "lifetime_ps": 2.5, "percent_of_heat": 2.4}, {"branch": 6, "at": "q = (2/7, 2/7, 0)", "equivalent_wavevectors": 12, "frequency_cm-1": 90, "speed_km_per_s": 5.6, "lifetime_ps": 1.5, "percent_of_heat": 2.4}], "heat_capacity_weighted_anharmonic_linewidth_percent_of_frequency": 5.9, "that_linewidth_without_four_phonon_scattering_percent": 3.7, "cubic_forces_at_classical_thermal_displacements_percent_of_harmonic": 21, "four_phonon_percent_of_heat_carrying_phonons_scattering": 20, "tunnelling_percent_of_conductivity": 28}, "structure": {"origin_choice": 2, "cell": {"a": 10.491}, "sites": [["K", "16c", 0, 0, 0], ["Sb", "16d", 0.5, 0.5, 0.5], ["O", "48f", 0.4305, 0.125, 0.125]], "relaxed_in": "r²SCAN", "starting_structure": "a calculated one from the Materials Project"}, "ground_state": {"method": "r²SCAN", "program": "dft", "energy_above_hull_meV_per_atom": 20, "magnetic_order": "none"}, "notes_on_the_results": {"notes": ["The conductivity would be 26% higher without four-phonon scattering, and 1% lower in the relaxation-time approximation.", "Our own correction for the longest sound waves, which phono3py's mesh samples poorly, gives 6% of the conductivity.", "The grains' walls are taken to scatter every phonon. The conductivity in grains includes 0.56 W/(m K) of tunnelling, which was calculated again with the walls' scattering added to the modes' widths.", "Tunnelling isn't calculated again for the mean values without four-phonon scattering and with one isotope of each element, but is held at 0.56 W/(m K).", "By the fitted force constants, the lowest optical mode at Γ is 41 cm⁻¹, with 92% of its kinetic energy on K; and the lowest mode of the waves that double the cell, at L, is 37 cm⁻¹, moving the atoms mostly across the wavevector, with 99% of its kinetic energy on K. Under 40 cm⁻¹ the fit can be off by tens of cm⁻¹, and can hide a weak instability. A mode can be low because its atoms are heavy, so these shares needn't show which atom is held most loosely.", "At 600 K its phonons are strongly damped. Heat then also shifts their frequencies, which is left out, and can change the value by a third or more.", "A separate calculation of its harmonic spectrum, by frozen waves, found no imaginary mode at its own wavevectors.", "The remaining notes are on the crystal's structure and ground state.", "The crystal lies 20 meV per atom above another structure of this formula, a measured one (COD 1011292) in space group Pn-3."]}, "run_times": {"this_property": ["Drawing of randomly displaced supercells: 1 s on 4 vCPUs (AMD EPYC).", "r²SCAN single point, 24 runs: from 6 s (100 atoms, 2 k-points) to 29 s (100 atoms, 2×2×2 k-mesh) on 16 vCPUs, summing to 4.1 min.", "r²SCAN single point, 14 runs: from 24 s to 29 s (both of those: 60 atoms, 4 k-points) on 4 vCPUs (Intel Xeon), summing to 6.0 min.", "r²SCAN DFPT permittivity and Born charges with their ground state (20 atoms, 4×4×4 k-mesh, further k-points of its own for the field's response): 12 s on 16 vCPUs (AMD EPYC).", "phono3py and FourPhonon, phonon Boltzmann transport with three-phonon scattering and randomly sampled four-phonon processes, after a fit of force constants to given forces (20 atoms, 343 three-phonon q-points): 56 s on 16 vCPUs (AMD EPYC).", "Together these used 1.8 vCPU-hours."]}}